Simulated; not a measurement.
{"series": "decomposition of an adsorbed fragment, as the strain changes (reaction: SiH₃* → SiH₂* + H*; crystal: Ge; face: (001)-2×1; cover of the other sites: none; other atom's group: H; at the two atoms of one dimer (Ge–SiH₃ and Ge–H))", "what_changes": "the strain", "about": "These values are gathered from the members' own records, and the series may have further members that aren't given here. A pair of members is compared in the methods that have both. The methods disagree on it if two put it in opposite orders, each by more than any stated margin, and it's otherwise too close to tell if one is within that margin. Signs are counted likewise. A percentage is null where the mean size is within the margin. Agreement between methods doesn't show that they're right.", "quantities": [{"quantity": "the reaction energy, in eV", "methods_and_checks": ["Plane-wave PAW DFT on slabs in the DFT code, with no zero-point terms. A learned potential proposed the structures, r²SCAN+rVV10 converged them, and any other method is a single point on those. This sort of step missed our check against measurements. Against a barrier that we estimated from the measured lifetime of SiH₃ on Si(001) and an assumed prefactor, with zero-point terms added and the lowest of our mechanisms, r²SCAN+rVV10 was 0.34 eV too low (36% of its size). On the same structures the error was 0.34 eV (37%) in HSE06-D3(BJ), 0.53 eV (56%) in rev-vdW-DF2, 0.40 eV (43%) in RPBE. RPBE has no dispersion term, so can put a state that dispersion binds, as it does a large adsorbed molecule, far too high. The methods' agreement is therefore also counted without it."], "members": [{"member": "strained by −3.0% in its plane", "note": "Its own record lists a doubt.", "r²SCAN+rVV10": -0.33, "HSE06-D3(BJ)": -0.28, "rev-vdW-DF2": -0.12, "RPBE": -0.04}, {"member": "strained by −1.5% in its plane", "note": "Its own record lists a doubt.", "r²SCAN+rVV10": -0.28, "HSE06-D3(BJ)": -0.23, "rev-vdW-DF2": -0.08, "RPBE": 0.01}, {"member": "none", "note": "Its own record lists a doubt.", "r²SCAN+rVV10": -0.24, "HSE06-D3(BJ)": -0.17, "rev-vdW-DF2": -0.04, "RPBE": 0.05}, {"member": "strained by +1.5% in its plane", "note": "Its own record lists a doubt.", "r²SCAN+rVV10": -0.19, "HSE06-D3(BJ)": -0.12, "rev-vdW-DF2": 0.0, "RPBE": 0.08}], "agreement": {"margin": 0.03, "all methods but RPBE": {"on_each_member's_sign": {"agree": 3, "disagree": 0, "too_close_to_tell": 1}, "on_each_pair's_order": {"agree": 6, "disagree": 0}}, "all methods": {"on_each_member's_sign": {"agree": 1, "disagree": 2, "too_close_to_tell": 1}, "on_each_pair's_order": {"agree": 5, "disagree": 0, "too_close_to_tell": 1}}, "HSE06-D3(BJ) against r²SCAN+rVV10": {"on_each_member's_sign": {"agree": 4, "disagree": 0}, "on_each_pair's_order": {"agree": 6, "disagree": 0}, "mean_difference": 0.06, "mean_absolute_difference_as_percent_of_the_mean_size": 23.1, "mean_absolute_difference_in_changes_between_members_as_percent_of_their_mean_size": 17.4}, "rev-vdW-DF2 against r²SCAN+rVV10": {"on_each_member's_sign": {"agree": 3, "disagree": 0, "too_close_to_tell": 1}, "on_each_pair's_order": {"agree": 6, "disagree": 0}, "mean_difference": 0.2, "mean_absolute_difference_as_percent_of_the_mean_size": 76.9, "mean_absolute_difference_in_changes_between_members_as_percent_of_their_mean_size": 13.0}, "RPBE against r²SCAN+rVV10": {"on_each_member's_sign": {"agree": 1, "disagree": 2, "too_close_to_tell": 1}, "on_each_pair's_order": {"agree": 5, "disagree": 0, "too_close_to_tell": 1}, "mean_difference": 0.285, "mean_absolute_difference_as_percent_of_the_mean_size": 109.6, "mean_absolute_difference_in_changes_between_members_as_percent_of_their_mean_size": 13.0}}}]}